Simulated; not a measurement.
{"formula": "BaFeNpO5", "space_group": "C2/c", "property": "magnetic ground state among collinear orders", "method": {"name": "r²SCAN+U (U = 2.5 eV on Fe)", "program": "dft", "known_error": "On oxides and halides with a U in our tests, it told rightly whether a magnet has a net moment or is an antiferromagnet in 158 of 184, missed measured ordered moments by 0.3 μB on average, and gave an order to 10 of 11 that really have none."}, "notes": ["The moments are spins alone, and a site's is that within a sphere whose radius is about 0.4 of its atom's shortest bond.", "A label such as O1 counts that element's sites, in the structure's order.", "The values with spin–orbit coupling rest on a further run, with no atom moved and the spins started along c. All the others leave it out. A small change in an actinide's spin doesn't show that the coupling matters little.", "A partly filled 5f shell has several states in r²SCAN, and a calculation can end in one that is up to 0.1 eV per atom above the lowest, with another gap and another ranking of the magnetic orders.", "The moments on neptunium are the spins alone, without the orbital moment, which opposes the spin and is usually as large or larger. The real moments on neptunium, and their order, may be quite different, or they may vanish.", "r²SCAN puts the filled 5f levels of neptunium too high and the empty ones too low, so the real gap may be much wider than r²SCAN's, as it was by 1.5 to 2 eV in our tests of three dioxides.", "With spin–orbit coupling a gap in r²SCAN+U is usually too narrow, so it needn't be nearer the real one than the gap without."], "caution": "Some of these results are doubtful; see the notes after them.", "structure": {"cell": {"a": 6.916, "b": 9.981, "c": 7.995, "beta": 111.11}, "sites": [["Ba", "4e", 0, 0.3291, 0.25], ["Fe", "4e", 0, 0.6844, 0.25], ["Np", "4a", 0, 0, 0], ["O", "4e", 0, 0.0656, 0.25], ["O", "8f", 0.08, 0.1933, 0.5895], ["O", "8f", 0.1949, 0.4479, 0.917]], "relaxed_in": "r²SCAN+U (U = 2.5 eV on Fe)", "starting_structure": "a calculated one from the Alexandria database"}, "values": {"magnetic_order": "ferromagnetic", "kind_of_order_is_decided_in_this_method": true, "net_moment_μB_per_formula_unit": 5.0, "magnetisation_T": 0.45, "site_moments_μB": {"Fe": 3.32, "Np": 1.08, "O1": -0.05}, "with_spin_orbit": {"sizes_of_spin_moments_μB": {"Fe": 3.32, "Np": 0.99}, "net_spin_moment_μB_per_formula_unit": 4.94}, "without_it_on_the_same_k_points": {"sizes_of_spin_moments_μB": {"Fe": 3.32, "Np": 1.08}, "net_spin_moment_μB_per_formula_unit": 5.0}, "list_of_orders": [{"order": "parallel spins", "energy_meV_per_magnetic_atom": 0}, {"order": "spins opposed in 1/4 of the Fe–Np pairs at 3.73 Å, 1/4 at 3.79 Å, half of the Np–Np pairs at 4.00 Å and half of the Fe–Fe pairs at 4.44 Å", "energy_meV_per_magnetic_atom": 6.2}, {"order": "spins opposed in 1/4 of the Fe–Np pairs at 3.73 Å, 1/4 at 3.79 Å, half of the Np–Np pairs at 4.00 Å and none of the Fe–Fe pairs at 4.44 Å", "energy_meV_per_magnetic_atom": 6.5}, {"order": "spins opposed in half of the Fe–Np pairs at 3.73 Å, half at 3.79 Å, all of the Np–Np pairs at 4.00 Å and all of the Fe–Fe pairs at 4.44 Å", "energy_meV_per_magnetic_atom": 10.5}, {"order": "Fe opposed to Np (spins opposed in all of the Fe–Np pairs at 3.73 Å, all at 3.79 Å, none of the Np–Np pairs at 4.00 Å and none of the Fe–Fe pairs at 4.44 Å)", "energy_meV_per_magnetic_atom": 28}]}, "ground_state": {"method": "r²SCAN+U", "program": "dft", "energy_above_hull_meV_per_atom": 92}, "notes_on_the_results": {"notes": ["By their coarse meshes of k-points, the list's energies can be several meV off.", "The pairs that O bridges at over 140° are Np–O–Np at 4.00 Å (144°).", "This is the lowest state found from 19 collinear starts. The list's distances and energies, per Fe or Np atom, are from rougher runs with fewer k-points, on the structure relaxed from parallel spins. With the two compared states relaxed and with the full k-points, the best other state lies 6.0 meV per Fe or Np atom higher. The list leaves out further states, from +6.9 up.", "The electrons with a U may settle in several states, and this is the lowest that a search found in this cell."]}}